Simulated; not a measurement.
{"material": "ScGa₃ on 3C-SiC(001)", "family": "contacts to silicon carbide", "design": {"semiconductor": "3C-SiC", "face": "(001)", "contact": "ScGa3"}, "name": "ScGa₃ on 3C-SiC(001)", "semiconductor": "3C-SiC", "semiconductor_face": "(001)", "contact": "ScGa3", "contact_structure": "relaxed from COD 1523115", "contact_space_group": "Pm-3m", "spin": "none, so any magnetic order is left out", "terminating_element": null, "segregated_element": null, "method": "Periodic cells of alternating semiconductor and contact, each with two interfaces and its own orientation of the contact, which takes the strain. The learned potential PET-MAD chose each cell's endings and arrangement. Our DFT code then relaxed all but the semiconductor's middle in r²SCAN (PAW, 480 eV). A barrier joins r²SCAN's Fermi level to the bulk's HSE06 band edges through the electrostatic potential in that middle, with spin–orbit coupling in the valence edge. It and the interface energy are means of the cell's two interfaces. The interface energy is against the bulk semiconductor and the strained contact, whose strain energy is the learned potential's, at the chemical potentials given, which are in the middle of any range that is left free, and against the pure element for any added atoms. That with no reservoir has each cell at the potentials that favour it least, of those that the two crystals allow. A relaxation has settled once its forces are under 0.12 eV/Å and the next step promises under 0.03 eV, or once they are under 0.35 eV/Å and two steps have gained under 0.03 eV.", "check_against_measurements": {"summary": "This method failed its comparison with measurements on such contacts. Against 8 published barriers of cleanly laid or reacted contacts on bare 6H-SiC, it was 0.39 eV off (root mean square), and 0.18 eV too high on average. Seven more, on oxygen-covered 3C-SiC, were 0.71 eV too low. Over all 15, the difference between two contacts was 0.51 eV off, which is worse than the 0.41 eV of predicting none, and had the right sign in only 12 of 23 pairs that differ by 0.2 eV or more. Most compounds, and interface energies, are unchecked. The calculated gaps are 0.11 to 0.14 eV under the measured ones in Hara's thesis (Kyoto University). So these values are this method's, and aren't known to be a real contact's.", "properties": {}}, "notes": ["every interface is clean and at 0 K; the search lets the outer 3 to 4 Å of each crystal mix, which for a reactive metal can take up most or all of the contact, as that may be only 11 Å thick", "the search is short and can miss the lowest arrangement, and the barriers have no image lowering or band bending", "the k-mesh is shifted to leave out the zone's centre, so states at a band's very edge aren't sampled; a negative barrier means that the Fermi level lies in the band, and its size is rough", "VASP supplied the band edges' small steps from the k-mesh to the true extrema, and the spin–orbit shift"], "caution": "Some of these results are doubtful; see the notes after them.", "electron_barrier_eV": 0.16, "hole_barrier_eV": 2.06, "hse06_band_gap_eV": 2.22, "interface_energy_J_per_m2": 1.71, "interface_energy_with_no_reservoir_J_per_m2": 2.32, "values_are": "means over the cells", "cells_without_a_result": 0, "barrier_standard_error_eV": 0.19, "barrier_standard_error_is": "from the 0.27 eV by which such a contact's cells usually scatter", "chemical_potentials_against_the_elements_eV": {"Si": -0.36, "C": -0.36, "Sc": -1.04, "Ga": -0.35}, "cells": [{"contact_face": "(100)", "contact_strains_percent": [6.9, 6.9], "area_angstrom2": 37.9, "formula": "C36Ga24Sc9Si40", "electron_barrier_eV": -0.01, "hole_barrier_eV": 2.23, "interface_energy_J_per_m2": 1.55, "rough_electron_barriers_at_the_semiconductors_upper_and_lower_faces_from_the_field_in_its_middle_eV": [0.26, -0.27], "k_mesh": [4, 4, 1], "largest_force_eV_per_angstrom": 0.063, "relaxation_settled": true, "thickest_mixed_layer_angstrom": 0.0, "contact_atoms": 33, "contact_atoms_over_3.6_angstrom_from_the_semiconductors": 24, "structure_from_the_learned_potential": {"lattice_angstrom": [[6.157, 0.0, 0.0], [0.0, 6.157, 0.0], [-3.047, -1.487, 37.828]], "species": ["Ga", "Sc", "Sc", "Ga", "Ga", "Ga", "Ga", "Ga", "Sc", "Si", "Si", "Si", "Si", "C", "C", "C", "C", "Si", "Si", "Si", "Si", "C", "C", "C", "C", "Si", "Si", "Si", "Si", "C", "C", "C", "C", "Si", "Si", "Si", "Si", "C", "C", "C", "C", "Si", "Si", "Si", "Si", "C", "C", "C", "C", "Si", "Si", "Si", "Si", "C", "C", "C", "C", "Si", "Si", "Si", "Si", "C", "C", "C", "C", "Si", "Si", "Si", "Si", "C", "C", "C", "C", "Si", "Si", "Si", "Si", "C", "C", "C", "C", "Si", "Si", "Si", "Si", "Ga", "Ga", "Sc", "Sc", "Ga", "Ga", "Ga", "Ga", "Ga", "Ga", "Sc", "Sc", "Ga", "Ga", "Ga", "Ga", "Ga", "Ga", "Sc", "Sc", "Ga", "Ga", "Ga", "Ga"], "cartesian_positions_angstrom": [[-0.005, 3.092, -14.94], [3.075, 3.09, -14.732], [-0.008, 0.007, -14.648], [3.07, 0.013, -14.211], [4.715, 1.79, -12.78], [1.423, 1.795, -12.783], [4.712, 4.382, -12.779], [1.435, 4.383, -12.782], [-0.001, 0.007, -11.294], [1.908, 1.608, -10.313], [4.247, 1.606, -10.312], [1.908, 4.56, -10.311], [4.245, 4.559, -10.311], [1.53, 6.163, -9.314], [4.624, 6.162, -9.313], [1.564, 3.084, -9.224], [4.593, 3.084, -9.224], [6.157, 3.082, -8.203], [-0.001, 0.005, -8.189], [3.078, 0.005, -8.173], [3.078, 3.083, -8.103], [-0.001, 1.541, -7.108], [-0.001, 4.624, -7.109], [3.078, 4.638, -7.069], [3.078, 1.527, -7.069], [4.625, 1.536, -5.988], [4.625, 4.626, -5.988], [1.531, 4.626, -5.988], [1.532, 1.536, -5.988], [1.534, 0.002, -4.901], [1.536, 3.08, -4.91], [4.622, 0.002, -4.901], [4.62, 3.08, -4.91], [3.079, 3.079, -3.81], [3.079, 0.0, -3.81], [6.157, 3.079, -3.81], [6.157, 0.0, -3.81], [3.079, 4.618, -2.721], [3.079, 1.539, -2.721], [6.157, 4.618, -2.721], [6.157, 1.539, -2.721], [4.618, 1.539, -1.633], [4.618, 4.618, -1.633], [1.539, 1.539, -1.633], [1.539, 4.618, -1.633], [4.618, 3.079, -0.544], [4.618, 0.0, -0.544], [1.539, 3.079, -0.544], [1.539, 0.0, -0.544], [0.0, 0.0, 0.544], [0.0, 3.079, 0.544], [3.079, 0.0, 0.544], [3.079, 3.079, 0.544], [0.0, 1.539, 1.633], [0.0, 4.618, 1.633], [3.079, 1.539, 1.633], [3.079, 4.618, 1.633], [1.539, 4.618, 2.721], [1.539, 1.539, 2.721], [4.618, 4.618, 2.721], [4.618, 1.539, 2.721], [1.539, 0.0, 3.81], [1.539, 3.079, 3.81], [4.618, 0.0, 3.81], [4.618, 3.079, 3.81], [3.079, 3.078, 4.898], [3.079, -0.004, 4.898], [6.157, 3.074, 4.898], [6.157, 0.001, 4.898], [6.157, 4.616, 5.987], [3.079, 1.536, 5.987], [6.156, 1.538, 5.999], [3.078, 4.616, 5.998], [4.606, 1.535, 7.082], [1.528, 4.616, 7.081], [4.629, 4.614, 7.08], [1.551, 1.537, 7.081], [4.614, 3.074, 8.176], [1.539, 6.155, 8.176], [4.621, 6.152, 8.177], [1.538, 3.076, 8.176], [6.154, 2.892, 9.258], [3.08, 5.97, 9.258], [0.003, 0.19, 9.266], [3.076, 3.269, 9.266], [0.01, 4.622, 11.233], [3.107, 1.542, 11.236], [0.027, 1.577, 11.649], [3.094, 4.653, 11.65], [1.437, 3.268, 13.415], [4.601, 0.1, 13.412], [1.672, 0.179, 13.416], [4.679, 3.182, 13.417], [0.015, 4.705, 15.399], [3.103, 1.626, 15.358], [3.098, 4.681, 15.364], [0.023, 1.602, 15.364], [4.58, 0.129, 17.314], [1.591, 3.112, 17.312], [4.653, 3.154, 17.312], [1.584, 0.091, 17.314], [0.024, 4.693, 19.204], [3.102, 1.613, 19.394], [3.103, 4.683, 19.259], [0.022, 1.604, 19.267], [4.728, -0.045, 21.224], [1.469, 3.266, 21.223], [4.721, 3.249, 21.225], [1.501, -0.023, 21.219]]}, "structure_relaxed_in_r2scan": {"lattice_angstrom": [[6.157, 0.0, 0.0], [0.0, 6.157, 0.0], [-3.054, -1.444, 37.809]], "species": ["Ga", "Sc", "Sc", "Ga", "Ga", "Ga", "Ga", "Ga", "Sc", "Si", "Si", "Si", "Si", "C", "C", "C", "C", "Si", "Si", "Si", "Si", "C", "C", "C", "C", "Si", "Si", "Si", "Si", "C", "C", "C", "C", "Si", "Si", "Si", "Si", "C", "C", "C", "C", "Si", "Si", "Si", "Si", "C", "C", "C", "C", "Si", "Si", "Si", "Si", "C", "C", "C", "C", "Si", "Si", "Si", "Si", "C", "C", "C", "C", "Si", "Si", "Si", "Si", "C", "C", "C", "C", "Si", "Si", "Si", "Si", "C", "C", "C", "C", "Si", "Si", "Si", "Si", "Ga", "Ga", "Sc", "Sc", "Ga", "Ga", "Ga", "Ga", "Ga", "Ga", "Sc", "Sc", "Ga", "Ga", "Ga", "Ga", "Ga", "Ga", "Sc", "Sc", "Ga", "Ga", "Ga", "Ga"], "cartesian_positions_angstrom": [[-0.003, 3.083, -15.174], [3.078, 3.079, -14.738], [-0.004, 0.009, -14.701], [3.075, 0.008, -14.155], [4.75, 1.788, -12.83], [1.402, 1.791, -12.829], [4.75, 4.379, -12.83], [1.406, 4.381, -12.832], [-0.0, 0.003, -11.267], [1.91, 1.605, -10.335], [4.245, 1.604, -10.335], [1.911, 4.558, -10.336], [4.246, 4.557, -10.336], [1.533, 6.159, -9.31], [4.624, 6.159, -9.31], [1.559, 3.081, -9.231], [4.598, 3.08, -9.232], [6.157, 3.08, -8.208], [-0.0, 0.002, -8.197], [3.078, 0.002, -8.186], [3.078, 3.08, -8.115], [-0.0, 1.539, -7.108], [-0.0, 4.622, -7.108], [3.078, 4.636, -7.07], [3.078, 1.524, -7.071], [4.625, 1.534, -5.993], [4.625, 4.625, -5.993], [1.532, 4.625, -5.993], [1.532, 1.534, -5.993], [1.534, 0.001, -4.9], [1.537, 3.08, -4.909], [4.623, 0.001, -4.9], [4.62, 3.08, -4.909], [3.079, 3.079, -3.81], [3.079, 0.0, -3.81], [6.157, 3.079, -3.81], [6.157, 0.0, -3.81], [3.079, 4.618, -2.721], [3.079, 1.539, -2.721], [6.157, 4.618, -2.721], [6.157, 1.539, -2.721], [4.618, 1.539, -1.633], [4.618, 4.618, -1.633], [1.539, 1.539, -1.633], [1.539, 4.618, -1.633], [4.618, 3.079, -0.544], [4.618, 0.0, -0.544], [1.539, 3.079, -0.544], [1.539, 0.0, -0.544], [0.0, 0.0, 0.544], [0.0, 3.079, 0.544], [3.079, 0.0, 0.544], [3.079, 3.079, 0.544], [0.0, 1.539, 1.633], [0.0, 4.618, 1.633], [3.079, 1.539, 1.633], [3.079, 4.618, 1.633], [1.539, 4.618, 2.721], [1.539, 1.539, 2.721], [4.618, 4.618, 2.721], [4.618, 1.539, 2.721], [1.539, 0.0, 3.81], [1.539, 3.079, 3.81], [4.618, 0.0, 3.81], [4.618, 3.079, 3.81], [3.079, 3.083, 4.906], [3.079, -0.001, 4.905], [6.157, 3.078, 4.905], [6.157, 0.004, 4.905], [6.158, 4.62, 5.993], [3.08, 1.541, 5.992], [6.158, 1.542, 6.002], [3.08, 4.62, 6.005], [4.609, 1.543, 7.093], [1.529, 4.622, 7.094], [4.631, 4.621, 7.095], [1.551, 1.544, 7.092], [4.616, 3.082, 8.187], [1.544, 6.163, 8.187], [4.624, 6.161, 8.188], [1.537, 3.084, 8.188], [6.153, 2.94, 9.281], [3.085, 6.034, 9.28], [0.008, 0.152, 9.283], [3.076, 3.216, 9.283], [0.003, 4.628, 11.296], [3.097, 1.554, 11.276], [0.013, 1.559, 11.645], [3.083, 4.644, 11.64], [1.443, 3.231, 13.421], [4.677, -0.021, 13.42], [1.694, 0.189, 13.408], [4.554, 3.035, 13.416], [0.008, 4.677, 15.422], [3.097, 1.604, 15.335], [3.085, 4.662, 15.298], [0.016, 1.579, 15.308], [4.527, 0.166, 17.267], [1.654, 3.038, 17.269], [4.624, 3.124, 17.259], [1.572, 0.082, 17.259], [0.019, 4.696, 19.021], [3.099, 1.614, 19.371], [3.099, 4.699, 19.198], [0.018, 1.622, 19.208], [4.744, -0.02, 21.134], [1.455, 3.278, 21.132], [4.706, 3.239, 21.127], [1.493, 0.019, 21.125]]}}, {"contact_face": "(100)", "contact_strains_percent": [-4.4, -4.4], "area_angstrom2": 75.8, "formula": "C72Ga49Sc20Si80", "electron_barrier_eV": 0.33, "hole_barrier_eV": 1.89, "interface_energy_J_per_m2": 1.86, "rough_electron_barriers_at_the_semiconductors_upper_and_lower_faces_from_the_field_in_its_middle_eV": [0.23, 0.44], "k_mesh": [4, 4, 1], "largest_force_eV_per_angstrom": 0.039, "relaxation_settled": true, "thickest_mixed_layer_angstrom": 0.0, "contact_atoms": 69, "contact_atoms_over_3.6_angstrom_from_the_semiconductors": 50, "structure_from_the_learned_potential": {"lattice_angstrom": [[6.157, 6.157, 0.0], [-6.157, 6.157, 0.0], [3.913, -0.32, 36.845]], "species": ["Ga", "Ga", "Ga", "Ga", "Ga", "Ga", "Ga", "Ga", "Ga", "Ga", "Sc", "Ga", "Ga", "Sc", "Sc", "Sc", "Ga", "Ga", "Sc", "Ga", "Si", "Si", "Si", "Si", "Si", "Si", "Si", "Si", "C", "C", "C", "C", "C", "C", "C", "C", "Si", "Si", "Si", "Si", "Si", "Si", "Si", "Si", "C", "C", "C", "C", "C", "C", "C", "C", "Si", "Si", "Si", "Si", "Si", "Si", "Si", "Si", "C", "C", "C", "C", "C", "C", "C", "C", "Si", "Si", "Si", "Si", "Si", "Si", "Si", "Si", "C", "C", "C", "C", "C", "C", "C", "C", "Si", "Si", "Si", "Si", "Si", "Si", "Si", "Si", "C", "C", "C", "C", "C", "C", "C", "C", "Si", "Si", "Si", "Si", "Si", "Si", "Si", "Si", "C", "C", "C", "C", "C", "C", "C", "C", "Si", "Si", "Si", "Si", "Si", "Si", "Si", "Si", "C", "C", "C", "C", "C", "C", "C", "C", "Si", "Si", "Si", "Si", "Si", "Si", "Si", "Si", "C", "C", "C", "C", "C", "C", "C", "C", "Si", "Si", "Si", "Si", "Si", "Si", "Si", "Si", "C", "C", "C", "C", "C", "C", "C", "C", "Si", "Si", "Si", "Si", "Si", "Si", "Si", "Si", "Sc", "Ga", "Sc", "Ga", "Sc", "Sc", "Sc", "Ga", "Ga", "Ga", "Ga", "Ga", "Ga", "Ga", "Ga", "Ga", "Ga", "Ga", "Ga", "Ga", "Ga", "Ga", "Ga", "Ga", "Sc", "Sc", "Sc", "Sc", "Sc", "Ga", "Ga", "Ga", "Ga", "Ga", "Ga", "Ga", "Ga", "Ga", "Ga", "Ga", "Ga", "Ga", "Ga", "Ga", "Sc", "Sc", "Sc", "Sc", "Sc"], "cartesian_positions_angstrom": [[1.344, 8.819, -14.869], [-1.106, 7.629, -14.877], [-3.583, 6.369, -14.837], [-2.246, 3.863, -14.82], [0.09, 11.22, -14.794], [3.819, 3.888, -14.79], [2.556, 6.401, -14.768], [-1.08, 1.45, -14.774], [0.124, 5.105, -14.775], [1.318, 2.642, -14.735], [-4.061, 4.467, -12.872], [1.865, 4.528, -12.865], [-1.641, 5.671, -12.808], [4.404, 5.762, -12.768], [-2.873, 8.155, -12.77], [0.594, 7.159, -12.724], [-5.377, 6.872, -12.625], [3.089, 8.126, -12.497], [-0.534, 3.135, -12.475], [-0.303, 9.726, -11.989], [-1.951, 4.641, -10.408], [-4.328, 7.706, -10.387], [-1.662, 7.725, -10.374], [1.91, 4.631, -10.351], [4.265, 7.682, -10.318], [1.776, 7.729, -10.29], [-4.441, 4.596, -10.258], [4.328, 4.593, -10.247], [-1.55, 3.102, -9.324], [-1.562, 6.159, -9.315], [1.556, 3.08, -9.305], [-4.616, 6.192, -9.272], [1.555, 6.143, -9.263], [4.611, 6.161, -9.246], [-1.541, 9.214, -9.203], [1.544, 9.237, -9.176], [0.0, 3.094, -8.24], [-0.008, 6.142, -8.225], [0.002, 0.022, -8.195], [-3.078, 6.171, -8.159], [-0.001, 9.234, -8.145], [-3.07, 3.086, -8.137], [-3.086, 9.227, -8.136], [3.075, 6.162, -8.135], [-0.004, 4.615, -7.118], [-0.004, 1.563, -7.114], [-0.007, 7.674, -7.095], [0.001, 10.795, -7.087], [-3.067, 4.633, -7.074], [3.074, 4.615, -7.066], [-3.085, 7.694, -7.064], [3.087, 7.7, -7.063], [1.528, 4.617, -5.994], [-1.529, 4.622, -5.992], [1.532, 7.691, -5.989], [1.527, 1.544, -5.991], [-1.529, 1.547, -5.989], [-4.618, 4.626, -5.989], [-1.536, 7.69, -5.985], [-1.534, 10.78, -5.984], [-1.536, 3.084, -4.902], [-1.536, 6.155, -4.898], [-4.622, 6.163, -4.901], [1.534, 3.081, -4.903], [1.536, 6.154, -4.902], [1.536, 9.237, -4.906], [-1.536, 9.235, -4.903], [4.621, 6.163, -4.901], [0.0, 0.0, -3.81], [0.0, 3.079, -3.81], [-3.079, 3.079, -3.81], [-3.079, 6.157, -3.81], [3.079, 3.079, -3.81], [3.079, 6.157, -3.81], [0.0, 6.157, -3.81], [0.0, 9.236, -3.81], [0.0, 1.539, -2.721], [0.0, 4.618, -2.721], [-3.079, 4.618, -2.721], [-3.079, 7.696, -2.721], [3.079, 4.618, -2.721], [3.079, 7.696, -2.721], [0.0, 7.696, -2.721], [0.0, 10.775, -2.721], [1.539, 10.775, -1.633], [1.539, 1.539, -1.633], [4.618, 7.696, -1.633], [-1.539, 4.618, -1.633], [-1.539, 7.696, -1.633], [4.618, 4.618, -1.633], [1.539, 4.618, -1.633], [1.539, 7.696, -1.633], [-4.618, 6.157, -0.544], [1.539, 3.079, -0.544], [-1.539, 3.079, -0.544], [-1.539, 6.157, -0.544], [-1.539, 9.236, -0.544], [4.618, 6.157, -0.544], [1.539, 6.157, -0.544], [1.539, 9.236, -0.544], [-3.079, 3.079, 0.544], [-3.079, 6.157, 0.544], [0.0, 0.0, 0.544], [0.0, 3.079, 0.544], [0.0, 6.157, 0.544], [0.0, 9.236, 0.544], [3.079, 3.079, 0.544], [3.079, 6.157, 0.544], [-3.079, 4.618, 1.633], [-3.079, 7.696, 1.633], [0.0, 1.539, 1.633], [0.0, 4.618, 1.633], [0.0, 7.696, 1.633], [0.0, 10.775, 1.633], [3.079, 4.618, 1.633], [3.079, 7.696, 1.633], [4.618, 7.696, 2.721], [-1.539, 4.618, 2.721], [-4.618, 4.618, 2.721], [1.539, 1.539, 2.721], [1.539, 4.618, 2.721], [1.539, 7.696, 2.721], [-1.539, 7.696, 2.721], [4.618, 4.618, 2.721], [-1.539, 3.079, 3.81], [-1.539, 6.157, 3.81], [-4.618, 6.157, 3.81], [1.539, 3.079, 3.81], [1.539, 6.157, 3.81], [1.539, 9.236, 3.81], [-1.539, 9.236, 3.81], [4.618, 6.157, 3.81], [0.0, -0.012, 4.895], [-0.003, 3.084, 4.896], [-3.079, 3.085, 4.897], [-3.077, 6.145, 4.894], [3.082, 3.081, 4.895], [3.08, 6.151, 4.897], [-0.002, 6.152, 4.897], [0.001, 9.241, 4.896], [-3.072, 7.684, 5.971], [-0.004, 1.527, 5.97], [0.005, 7.704, 5.982], [3.069, 7.702, 5.98], [-0.02, 4.621, 6.004], [3.096, 4.616, 6.002], [-3.079, 4.615, 6.019], [0.009, 10.768, 6.019], [1.54, 1.533, 7.033], [4.613, 7.694, 7.043], [-1.534, 7.685, 7.049], [1.537, 4.623, 7.064], [1.536, 7.699, 7.068], [-1.527, 10.767, 7.115], [-4.609, 4.606, 7.11], [-1.551, 4.619, 7.13], [1.53, 3.072, 8.087], [1.528, 6.155, 8.141], [4.611, 6.17, 8.166], [-1.549, 3.05, 8.177], [-1.532, 9.206, 8.184], [-1.526, 6.183, 8.202], [-4.607, 6.148, 8.188], [1.542, 9.248, 8.245], [-3.117, 9.011, 9.169], [-0.003, 0.356, 9.204], [3.05, 6.381, 9.212], [0.023, 2.89, 9.219], [-3.061, 6.532, 9.244], [-0.022, 8.858, 9.261], [3.115, 8.844, 9.271], [0.028, 6.292, 9.304], [-4.642, 4.722, 10.612], [2.657, 4.539, 11.048], [1.502, 1.814, 11.283], [-0.971, 9.925, 11.508], [4.65, 6.558, 11.562], [-0.272, 4.407, 11.586], [0.769, 7.597, 11.62], [-2.052, 6.582, 11.657], [-2.817, 2.954, 11.774], [-5.661, 5.991, 13.408], [-0.712, 2.304, 13.502], [1.648, 3.556, 13.574], [1.472, 9.747, 13.52], [-1.009, 8.456, 13.643], [-2.217, 4.82, 13.625], [2.781, 7.194, 13.614], [3.983, 4.776, 13.667], [-3.404, 7.277, 13.719], [0.332, 6.003, 13.776], [2.168, 5.429, 15.797], [0.975, 1.712, 15.764], [-0.294, 10.357, 15.679], [-1.514, 6.638, 15.796], [-2.752, 2.936, 15.542], [-0.295, 4.151, 15.755], [4.671, 6.672, 15.692], [-2.734, 9.135, 15.808], [-3.991, 5.383, 15.783], [0.948, 7.905, 15.746], [0.348, 6.028, 17.868], [-0.919, 2.348, 17.817], [4.04, 4.821, 17.846], [-3.362, 7.259, 17.853], [1.579, 9.721, 17.833], [1.557, 3.571, 17.846], [-5.826, 6.037, 17.837], [-0.884, 8.495, 17.853], [-2.121, 4.807, 17.851], [2.807, 7.282, 17.816], [2.191, 5.433, 19.912], [0.952, 1.737, 19.897], [-0.268, 10.339, 19.986], [-1.526, 6.634, 19.949], [-2.737, 2.953, 19.889], [-0.267, 4.193, 19.955], [4.663, 6.637, 19.921], [-2.724, 9.112, 19.915], [-3.994, 5.425, 19.962], [0.934, 7.894, 19.939]]}, "structure_relaxed_in_r2scan": {"lattice_angstrom": [[6.157, 6.157, 0.0], [-6.157, 6.157, 0.0], [3.92, -0.398, 36.826]], "species": ["Ga", "Ga", "Ga", "Ga", "Ga", "Ga", "Ga", "Ga", "Ga", "Ga", "Sc", "Ga", "Ga", "Sc", "Sc", "Sc", "Ga", "Ga", "Sc", "Ga", "Si", "Si", "Si", "Si", "Si", "Si", "Si", "Si", "C", "C", "C", "C", "C", "C", "C", "C", "Si", "Si", "Si", "Si", "Si", "Si", "Si", "Si", "C", "C", "C", "C", "C", "C", "C", "C", "Si", "Si", "Si", "Si", "Si", "Si", "Si", "Si", "C", "C", "C", "C", "C", "C", "C", "C", "Si", "Si", "Si", "Si", "Si", "Si", "Si", "Si", "C", "C", "C", "C", "C", "C", "C", "C", "Si", "Si", "Si", "Si", "Si", "Si", "Si", "Si", "C", "C", "C", "C", "C", "C", "C", "C", "Si", "Si", "Si", "Si", "Si", "Si", "Si", "Si", "C", "C", "C", "C", "C", "C", "C", "C", "Si", "Si", "Si", "Si", "Si", "Si", "Si", "Si", "C", "C", "C", "C", "C", "C", "C", "C", "Si", "Si", "Si", "Si", "Si", "Si", "Si", "Si", "C", "C", "C", "C", "C", "C", "C", "C", "Si", "Si", "Si", "Si", "Si", "Si", "Si", "Si", "C", "C", "C", "C", "C", "C", "C", "C", "Si", "Si", "Si", "Si", "Si", "Si", "Si", "Si", "Sc", "Ga", "Sc", "Ga", "Sc", "Sc", "Sc", "Ga", "Ga", "Ga", "Ga", "Ga", "Ga", "Ga", "Ga", "Ga", "Ga", "Ga", "Ga", "Ga", "Ga", "Ga", "Ga", "Ga", "Sc", "Sc", "Sc", "Sc", "Sc", "Ga", "Ga", "Ga", "Ga", "Ga", "Ga", "Ga", "Ga", "Ga", "Ga", "Ga", "Ga", "Ga", "Ga", "Ga", "Sc", "Sc", "Sc", "Sc", "Sc"], "cartesian_positions_angstrom": [[1.329, 8.909, -14.822], [-1.129, 7.727, -14.84], [-3.583, 6.454, -14.824], [-2.289, 3.939, -14.819], [0.072, 11.297, -14.692], [3.809, 3.979, -14.706], [2.52, 6.472, -14.734], [-1.106, 1.518, -14.738], [0.098, 5.201, -14.738], [1.32, 2.729, -14.715], [-4.036, 4.573, -12.85], [1.867, 4.597, -12.849], [-1.665, 5.77, -12.828], [4.364, 5.908, -12.699], [-2.869, 8.208, -12.746], [0.541, 7.262, -12.7], [-5.378, 6.965, -12.619], [3.074, 8.264, -12.62], [-0.565, 3.236, -12.538], [-0.3, 9.854, -12.057], [-1.93, 4.605, -10.426], [-4.294, 7.685, -10.376], [-1.628, 7.696, -10.382], [1.909, 4.623, -10.334], [4.268, 7.665, -10.314], [1.767, 7.692, -10.297], [-4.441, 4.594, -10.265], [4.353, 4.604, -10.234], [-1.574, 3.079, -9.296], [-1.565, 6.132, -9.314], [1.567, 3.06, -9.303], [-4.609, 6.181, -9.263], [1.564, 6.121, -9.241], [4.614, 6.156, -9.208], [-1.535, 9.201, -9.216], [1.548, 9.224, -9.186], [-0.005, 3.079, -8.239], [-0.01, 6.124, -8.227], [0.01, 0.016, -8.183], [-3.071, 6.156, -8.159], [0.005, 9.225, -8.156], [-3.08, 3.073, -8.129], [-3.072, 9.213, -8.133], [3.077, 6.147, -8.116], [-0.003, 4.602, -7.113], [0.0, 1.555, -7.103], [-0.008, 7.667, -7.098], [0.007, 10.781, -7.084], [-3.07, 4.622, -7.064], [3.081, 4.599, -7.054], [-3.08, 7.682, -7.059], [3.08, 7.691, -7.05], [1.528, 4.609, -5.994], [-1.529, 4.614, -5.993], [1.527, 7.686, -5.988], [1.53, 1.54, -5.99], [-1.529, 1.541, -5.987], [-4.619, 4.619, -5.986], [-1.532, 7.684, -5.987], [-1.528, 10.772, -5.983], [-1.536, 3.078, -4.898], [-1.535, 6.151, -4.897], [-4.622, 6.159, -4.898], [1.535, 3.076, -4.898], [1.535, 6.149, -4.9], [1.535, 9.232, -4.901], [-1.533, 9.229, -4.899], [4.623, 6.157, -4.898], [0.0, 0.0, -3.81], [0.0, 3.079, -3.81], [-3.079, 3.079, -3.81], [-3.079, 6.157, -3.81], [3.079, 3.079, -3.81], [3.079, 6.157, -3.81], [0.0, 6.157, -3.81], [0.0, 9.236, -3.81], [0.0, 1.539, -2.721], [0.0, 4.618, -2.721], [-3.079, 4.618, -2.721], [-3.079, 7.696, -2.721], [3.079, 4.618, -2.721], [3.079, 7.696, -2.721], [0.0, 7.696, -2.721], [0.0, 10.775, -2.721], [1.539, 10.775, -1.633], [1.539, 1.539, -1.633], [4.618, 7.696, -1.633], [-1.539, 4.618, -1.633], [-1.539, 7.696, -1.633], [4.618, 4.618, -1.633], [1.539, 4.618, -1.633], [1.539, 7.696, -1.633], [-4.618, 6.157, -0.544], [1.539, 3.079, -0.544], [-1.539, 3.079, -0.544], [-1.539, 6.157, -0.544], [-1.539, 9.236, -0.544], [4.618, 6.157, -0.544], [1.539, 6.157, -0.544], [1.539, 9.236, -0.544], [-3.079, 3.079, 0.544], [-3.079, 6.157, 0.544], [0.0, 0.0, 0.544], [0.0, 3.079, 0.544], [0.0, 6.157, 0.544], [0.0, 9.236, 0.544], [3.079, 3.079, 0.544], [3.079, 6.157, 0.544], [-3.079, 4.618, 1.633], [-3.079, 7.696, 1.633], [0.0, 1.539, 1.633], [0.0, 4.618, 1.633], [0.0, 7.696, 1.633], [0.0, 10.775, 1.633], [3.079, 4.618, 1.633], [3.079, 7.696, 1.633], [4.618, 7.696, 2.721], [-1.539, 4.618, 2.721], [-4.618, 4.618, 2.721], [1.539, 1.539, 2.721], [1.539, 4.618, 2.721], [1.539, 7.696, 2.721], [-1.539, 7.696, 2.721], [4.618, 4.618, 2.721], [-1.539, 3.079, 3.81], [-1.539, 6.157, 3.81], [-4.618, 6.157, 3.81], [1.539, 3.079, 3.81], [1.539, 6.157, 3.81], [1.539, 9.236, 3.81], [-1.539, 9.236, 3.81], [4.618, 6.157, 3.81], [-0.001, -0.012, 4.897], [-0.005, 3.088, 4.897], [-3.078, 3.087, 4.898], [-3.076, 6.148, 4.898], [3.084, 3.082, 4.896], [3.082, 6.151, 4.896], [-0.004, 6.152, 4.9], [0.0, 9.239, 4.898], [-3.068, 7.689, 5.966], [-0.005, 1.534, 5.96], [0.001, 7.7, 5.98], [3.073, 7.703, 5.969], [-0.021, 4.624, 6.008], [3.098, 4.616, 5.998], [-3.078, 4.616, 6.015], [0.007, 10.764, 6.014], [1.54, 1.543, 7.024], [4.615, 7.699, 7.037], [-1.536, 7.683, 7.06], [1.542, 4.623, 7.06], [1.539, 7.689, 7.058], [-1.523, 10.763, 7.12], [-4.611, 4.611, 7.109], [-1.558, 4.623, 7.14], [1.537, 3.076, 8.075], [1.535, 6.155, 8.13], [4.618, 6.176, 8.15], [-1.552, 3.044, 8.178], [-1.525, 9.201, 8.196], [-1.544, 6.186, 8.21], [-4.613, 6.168, 8.156], [1.548, 9.23, 8.225], [-3.12, 9.001, 9.19], [0.004, 0.337, 9.21], [3.057, 6.357, 9.207], [0.026, 2.929, 9.226], [-3.093, 6.508, 9.279], [0.001, 8.856, 9.271], [3.109, 8.879, 9.29], [0.032, 6.286, 9.305], [-4.67, 4.73, 10.718], [2.639, 4.538, 11.085], [1.47, 1.786, 11.259], [-0.968, 9.9, 11.528], [4.657, 6.532, 11.592], [-0.311, 4.456, 11.572], [0.796, 7.601, 11.608], [-1.969, 6.723, 11.712], [-2.804, 2.953, 11.774], [-5.637, 5.984, 13.372], [-0.745, 2.296, 13.515], [1.602, 3.542, 13.562], [1.494, 9.723, 13.552], [-0.971, 8.46, 13.697], [-2.25, 4.855, 13.603], [2.791, 7.224, 13.605], [3.968, 4.762, 13.659], [-3.412, 7.318, 13.706], [0.364, 6.0, 13.742], [2.158, 5.434, 15.821], [0.952, 1.733, 15.763], [-0.286, 10.358, 15.681], [-1.531, 6.648, 15.777], [-2.747, 2.956, 15.57], [-0.297, 4.181, 15.769], [4.665, 6.665, 15.698], [-2.746, 9.147, 15.83], [-3.999, 5.409, 15.801], [0.953, 7.893, 15.776], [0.321, 6.038, 17.864], [-0.916, 2.356, 17.805], [4.037, 4.822, 17.862], [-3.374, 7.273, 17.873], [1.561, 9.738, 17.844], [1.54, 3.581, 17.863], [-5.835, 6.045, 17.844], [-0.896, 8.5, 17.863], [-2.129, 4.796, 17.857], [2.804, 7.289, 17.821], [2.171, 5.443, 19.895], [0.931, 1.75, 19.923], [-0.29, 10.361, 20.002], [-1.521, 6.65, 19.967], [-2.748, 2.967, 19.905], [-0.29, 4.202, 19.967], [4.639, 6.661, 19.92], [-2.737, 9.117, 19.929], [-3.992, 5.436, 20.002], [0.935, 7.918, 19.941]]}}], "notes_on_the_results": {"notes": ["at electron barriers under 0.02 eV the Fermi level is inside r²SCAN's own conduction band, whose electrons may hold the barrier up", "the search could add or remove atoms at the chemical potentials given, as if from a reservoir, and the interface energy includes what that gained; had the two crystals been their only source, with pure elements left over, the same cells would give 2.32 J/m², or less if those elements reacted in turn"]}, "run_times": ["structure search with the learned potential PET-MAD, 2 runs (109 to 221 atoms): 721 to 1,527 s each on 16 vCPUs (AMD EPYC).", "r²SCAN relaxation in our DFT code, 2 runs (109 to 221 atoms): 98 to 397 s each on 16 vCPUs (AMD EPYC, Intel Xeon).", "r²SCAN single point in our DFT code (109 atoms): 196 s on 16 vCPUs (AMD EPYC).", "r²SCAN single point in our DFT code (221 atoms): 248 s on 16 vCPUs (AMD EPYC)."]}